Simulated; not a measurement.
{"formula": "La4Ni3RuSi4", "space_group": "P-4m2", "property": "band gap", "method": {"name": "HSE06, without phonons or spin–orbit coupling", "program": "dft", "known_error": "In our tests HSE06 closed several narrow gaps, of up to 0.3 eV, and an optical one of 0.75 eV. A zero can also be false where the real crystal has a lower symmetry."}, "caution": "The crystal's structure or ground state is in some doubt; see the notes after the results.", "values": {"band_gap_eV": 0.0}, "structure": {"cell": {"a": 4.127, "c": 14.456}, "sites": [["La", "2g", 0, 0.5, 0.1512], ["La", "2g", 0, 0.5, 0.6598], ["Ni", "1a", 0, 0, 0], ["Ni", "1b", 0.5, 0.5, 0], ["Ni", "1c", 0.5, 0.5, 0.5], ["Ru", "1d", 0, 0, 0.5], ["Si", "2g", 0, 0.5, 0.4147], ["Si", "2g", 0, 0.5, 0.9204]], "relaxed_in": "r²SCAN", "starting_structure": "a calculated one, made by putting other elements into a structure from the Materials Project or the Crystallography Open Database and relaxing it with the learned potential PET-OMat"}, "ground_state": {"method": "r²SCAN", "program": "dft", "energy_above_hull_meV_per_atom": 40, "band_gap_eV": 0.0, "magnetic_order": "ferromagnetic", "kind_of_order_is_decided_in_this_method": false}, "notes_on_the_results": {"notes": ["Neither spin has a gap at the Fermi level in HSE06.", "The remaining notes are on the crystal's structure and ground state.", "The magnetic order is undecided, since the lowest states are too close to rank with confidence. DFT often gives a metal weak moments that the real one lacks, so this one's may not be real."]}, "run_times": {"this_property": ["HSE06 single point with band energies (12 atoms, 98 k-points, bands at 7 k-points, spin-polarised): 2.2 min on 16 vCPUs (AMD EPYC)."]}}